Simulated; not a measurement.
{"formula": "CaYO2Cl", "space_group": "C2/m", "property": "effective masses", "method": {"name": "r²SCAN without spin–orbit coupling or phonons, as the bare bands' conductivity masses, averaged over each edge's carriers at 300 K", "program": "The DFT code and BoltzTraP2 26.3.1", "known_error": "We have no test on bands as narrow as its holes', whose masses depend strongly on the functional, and whose real carriers often hop as small polarons, while in our tests the electrons' masses of 12 semiconductors were 8% off HSE06's."}, "notes": ["A carrier's mass is the harmonic mean over directions.", "The distance to the next band is the least at one k-point, among the states within 0.1 eV of the edge.", "The remaining notes are on the crystal's structure and ground state.", "The gap in r²SCAN is typically 20 to 30% too narrow, by our tests."], "structure": {"cell": {"a": 12.122, "b": 3.969, "c": 7.938, "beta": 98.28}, "sites": [["Ca", "4i", 0.1002, 0, 0.2962], ["Y", "4i", 0.3668, 0, 0.048], ["O", "4i", 0.181, 0, 0.0617], ["O", "4i", 0.4604, 0, 0.8172], ["Cl", "4i", 0.151, 0, 0.6489]], "relaxed_in": "r²SCAN", "starting_structure": "a calculated one from the Open Quantum Materials Database"}, "values": {"electron_mass_mₑ": 0.47, "electron_masses_by_direction_mₑ": {"at 9° from [10−1]": 0.42, "along b": 0.48, "at 21° from the normal to the ab plane": 0.52}, "electron_density_of_states_mass_mₑ": 0.47, "effective_density_of_conduction_states_at_300_K_per_cm3": 8e+18, "conduction_bottom_at": "Γ", "distance_to_the_next_conduction_band_eV": 1.32, "hole_mass_mₑ": 3.0, "hole_masses_by_direction_mₑ": {"along b": 2.0, "at 17° from a": 2.4, "at 17° from the normal to the ab plane": 10}, "hole_density_of_states_mass_mₑ": 3.9, "effective_density_of_valence_states_at_300_K_per_cm3": 2e+20, "valence_top_at": "Γ", "distance_to_the_next_valence_band_eV": 0.07}, "ground_state": {"method": "r²SCAN", "program": "dft", "energy_above_hull_meV_per_atom": 29, "magnetic_order": "none"}, "run_times": {"this_property": ["r²SCAN single point with band energies (10 atoms, 48 k-points, bands at 91 k-points): 18 s on 4 vCPUs (Intel Xeon).", "r²SCAN single point with band energies, 4 runs (10 atoms, 48 k-points): from 7 s (bands at 261 k-points) to 16 s (bands at 320 k-points) on 16 vCPUs (Intel Xeon), summing to 44 s.", "BoltzTraP2, band interpolation and Boltzmann transport (10 atoms, 4 bands, 617 irreducible k-points): 7 s on 4 vCPUs (AMD EPYC).", "Together these used 13 vCPU-minutes."]}}